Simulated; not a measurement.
{"formula": "C5H6O4", "space_group": "P-1", "property": "orbital make-up of the electronic states", "method": {"name": "r²SCAN+rVV10, with Löwdin's projections of the states", "program": "our DFT code", "known_error": "In our tests on 61 crystals, our DFT code and VASP agreed within 0.05 eV on a centre and 1 point on a share nine times in ten, but another choice of orbitals often changes a share by 10 to 60% of itself, and typically moves a centre by 0.1 eV, or by 0.3 for an early metal's d and 0.7 for a metal's p."}, "notes": ["Our DFT code projects the states on free atoms' orbitals, made orthogonal by Löwdin's method, and our own script averages over energy, so counts and shares are approximate.", "A shell's centre is the mean energy of the middle 80% of its filled states, over all its element's atoms, and its marks are the means around their 10% and 90% points. Its count includes its share of the bonds, so a formally empty shell has one too.", "What a shell has below the lowest energy that is counted, as in the 2s bands of N, O and F, is left out, so its count can be short.", "Energies are from the valence-band top, and states are counted down to −12 eV. A shell may have gaps between its marks, so its centre is a mean and needn't be a level. Weight in a distant band can pull a mark far out, and the centre too.", "The shares of the highest filled and the lowest empty state are means over any states that are degenerate with them. Those within 0.3 eV can differ, since a flatter band nearby can outweigh that state.", "The rest of the states lies in shells that aren't named, such as most elements' outer s, or in no orbital, as between the atoms.", "The remaining notes are on the crystal's structure and ground state.", "In a crystal of molecules, the gap in r²SCAN+rVV10 was typically 35 to 45% narrower than by G₀W₀ in our tests."], "caution": "The crystal's structure or ground state is in some doubt; see the notes after the results.", "structure": {"cell": {"a": 5.488, "b": 6.882, "c": 7.816, "alpha": 91.86, "beta": 68.05, "gamma": 80.61}, "sites": [["C", "2i", 0.0894, 0.4383, 0.1813], ["C", "2i", 0.1046, 0.7964, 0.1324], ["C", "2i", 0.166, 0.6241, 0.2316], ["C", "2i", 0.2716, 0.6319, 0.3602], ["C", "2i", 0.3552, 0.8011, 0.425], ["H", "2i", 0.125, 0.5366, 0.7903], ["H", "2i", 0.1359, 0.3202, 0.2598], ["H", "2i", 0.1981, 0.3891, 0.0338], ["H", "2i", 0.2423, 0.9364, 0.9237], ["H", "2i", 0.3086, 0.4986, 0.4238], ["H", "2i", 0.3894, 0.0702, 0.4104], ["O", "2i", 0.1254, 0.1124, 0.8204], ["O", "2i", 0.3073, 0.8271, -0.0124], ["O", "2i", 0.301, 0.9716, 0.3649], ["O", "2i", 0.4721, 0.7765, 0.5332]], "relaxed_in": "r²SCAN+rVV10", "starting_structure": "a measured one from the Crystallography Open Database"}, "values": {"filled_shells": {"C 2p": {"electrons_per_atom": 2.5, "centre_eV": -4.33, "lower_mark_eV": -8.5, "upper_mark_eV": -0.6}, "H 1s": {"electrons_per_atom": 0.6, "centre_eV": -5.02, "lower_mark_eV": -9.9, "upper_mark_eV": -2.1}, "O 2p": {"electrons_per_atom": 4.7, "centre_eV": -3.38, "lower_mark_eV": -7.9, "upper_mark_eV": -0.4}}, "shares_within_0.3_eV_of_the_valence_band_top_percent": {"O 2p": 53, "C 2p": 41, "H 1s": 3, "the rest": 2}, "shares_within_0.3_eV_of_the_conduction_band_bottom_percent": {"C 2p": 70, "O 2p": 21, "H 1s": 5, "the rest": 4}, "shares_of_the_highest_filled_state_percent": {"O 2p": 73, "C 2p": 22, "H 1s": 2, "the rest": 3}, "shares_of_the_lowest_empty_state_percent": {"C 2p": 70, "O 2p": 19, "H 1s": 6, "the rest": 4}}, "ground_state": {"method": "r²SCAN+rVV10", "program": "our DFT code", "energy_above_hull_meV_per_atom": 173, "magnetic_order": "none"}, "notes_on_the_results": {"notes": ["The remaining notes are on the crystal's structure and ground state.", "Its volume ends 10% smaller than in the measured structure from which it began. The calculation leaves out thermal and zero-point expansion.", "Learned potentials relaxed some other structures of this formula and put them higher, and DFT didn't calculate them, so one may still be lower."]}, "run_times": {"this_property": ["Our DFT code, r²SCAN+rVV10 single point with density of states (30 atoms, 80 k-points, 704-point k-mesh for the density of states): 1.8 min on 16 vCPUs (Intel Xeon)."]}}